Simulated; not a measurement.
{"formula": "KCu4AsS4", "space_group": "P2_1", "property": "relaxed structure and ground state", "method": {"name": "SCAN", "program": "VASP 6.6.1", "in_general": "The crystal is relaxed with density functional theory in VASP, a plane-wave PAW code, using SCAN, a meta-GGA functional, with spin. DFT starts from a learned potential's guess (PET-MAD or PET-OMat) where that lies near the starting structure, and from the starting structure too where the guess goes far. A few collinear magnetic orders are tried wherever a moment survives, and the relaxation keeps the starting symmetry unless such an order lowers it. All this is at 0 K, for perfectly ordered crystals, without zero-point energy, spin–orbit coupling, a Hubbard U or long-range dispersion forces. VASP gives the energies, forces and stresses, and our own optimiser moves the atoms and the cell, with the stress corrected for the finite cutoff."}, "structure": {"cell": {"a": 6.461, "b": 6.362, "c": 9.562, "beta": 102.89}, "sites": [["K", "2a", 0.1739, 0, 0.1359], ["Cu", "2a", 0.1342, 0.4936, 0.39], ["Cu", "2a", 0.2071, 0.1446, 0.5443], ["Cu", "2a", 0.4234, 0.1156, 0.8744], ["Cu", "2a", 0.4803, 0.8579, 0.513], ["As", "2a", 0.3026, 0.6412, 0.7478], ["S", "2a", 0.0373, 0.4426, 0.6018], ["S", "2a", 0.1118, 0.9079, 0.808], ["S", "2a", 0.3439, 0.4385, 0.9488], ["S", "2a", 0.4391, 0.6243, 0.3407]], "relaxed_in": "SCAN", "starting_structure": "a measured one from the Crystallography Open Database", "before_relaxation": {"space_group": "P2_1", "cell": {"a": 6.616, "b": 6.387, "c": 9.557, "beta": 103.38}, "sites": [["K", "2a", 0.1787, 0, 0.1367], ["Cu", "2a", 0.1379, 0.4965, 0.3891], ["Cu", "2a", 0.2065, 0.1414, 0.5634], ["Cu", "2a", 0.426, 0.1211, 0.8755], ["Cu", "2a", 0.4773, 0.8515, 0.5144], ["As", "2a", 0.2947, 0.6365, 0.7478], ["S", "2a", 0.035, 0.4436, 0.6034], ["S", "2a", 0.1169, 0.9042, 0.8069], ["S", "2a", 0.3341, 0.4398, 0.9491], ["S", "2a", 0.4385, 0.6191, 0.3415]]}}, "values": {"volume_Å3_per_atom": 19.16, "density_g_per_cm3": 4.3, "formation_energy_eV_per_atom": -0.468, "band_gap_eV": 1.38, "least_direct_gap_eV": 1.43, "magnetic_order": "none"}, "measured": ["Measured at an unlisted temperature: a = 6.616 Å, b = 6.387 Å, c = 9.557 Å and β = 103.38° (Yao et al., Journal of Solid State Chemistry, 2012; COD 1562758). The relaxed volume is 2.5% smaller. In the measured cell, the relaxed fractional coordinates put every atom within 0.19 Å of its measured place."], "notes_on_the_results": {"notes": ["Relaxed KCu₄AsS₄: space group P2_1, 20 atoms in the primitive cell, 19.16 Å³ per atom, 4.30 g/cm³", "Neighbours: K has 7 S at 3.13 to 3.61 Å, 2 Cu at 3.34 and 3.59 Å and 2 As at 3.44 and 3.61 Å [2 more S at 4.25 to 4.28 Å]. Cu1 has 4 S (3 at 2.25 to 2.28 and 1 at 3.07 Å) and 3 Cu (1 at 2.60, 1 at 2.61 and 1 at 2.65 Å) [CuS₄, with angles of 86 to 131°; 1 more S at 3.68 Å]. Cu2 has 4 S (3 at 2.26 to 2.32 and 1 at 3.11 Å) and 4 Cu at 2.59 to 2.65 Å. Cu3 has 4 S at 2.27 to 2.42 Å [CuS₄ tetrahedron, angles 104 to 113°]. Cu4 has 2 S at 2.19 Å (168° apart), 3 Cu (1 at 2.59 and 2 at 2.60 Å) and 1 As at 3.07 Å [1 more As at 3.61 Å]. As has 3 S (1 at 2.25, 1 at 2.28 and 1 at 2.33 Å), 2 Cu at 3.07 and 3.28 Å and 1 K at 3.44 Å. S1 has 4 Cu (3 at 2.26 to 2.32 and 1 at 3.07 Å), 1 As at 2.33 Å and 1 K at 3.13 Å. S2 has 1 As at 2.25 Å, 3 Cu (1 at 2.25, 1 at 2.37 and 1 at 3.11 Å) and 2 K at 3.13 and 3.30 Å. S3 has 2 Cu at 2.27 and 2.29 Å, 1 As at 2.28 Å and 3 K (1 at 3.29, 1 at 3.41 and 1 at 3.61 Å). S4 has 5 Cu at 2.19 to 2.42 Å and 1 K at 3.31 Å.", "DFT ends in this structure both from the starting structure and from a learned potential's guess.", "Formation energy: −0.468 eV per atom, from bcc K (space group Im-3m), fcc Cu (space group Fm-3m), grey As (space group R-3m) and orthorhombic S₈ (space group Fddd).", "Magnetism: no moments survive from a start with parallel spins.", "Band gap (SCAN): 1.38 eV, indirect, from a point near k = (0.14, 0, −0.09) to the zone-boundary point k = (0, 0, 0.5). The least direct gap is 1.43 eV, at a point near k = (0.2, 0, −0.17). Here k is in the reciprocal axes of the conventional cell."]}, "run_times": {"this_calculation": ["VASP, SCAN single point, 3 runs (20 atoms): from 6.0 min to 13 min (both of those: 12 k-points, spin-polarised, light settings) on 16 vCPUs (AMD EPYC), summing to 27 min.", "The learned potential PET-OMat, finite-difference Hessian to precondition DFT's relaxation, 2 runs (20 atoms): 11 to 12 s each on 4 vCPUs (AMD EPYC).", "VASP, SCAN relaxation, 2 runs (20 atoms, 12 k-points): 17 min (5 steps) and 23 min (7 steps) on 16 vCPUs (AMD EPYC).", "VASP, SCAN single point with band energies (20 atoms, 24 k-points, bands at 108 k-points): 14 min on 16 vCPUs (AMD EPYC).", "Together these used 21 vCPU-hours."]}}